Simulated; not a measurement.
{"formula": "Ho3Ir", "space_group": "Pnma", "property": "electric field gradients and quadrupole couplings", "method": {"name": "r²SCAN", "program": "our DFT code", "known_error": "These runs use's own PAW data, which differ from the ground state's."}, "notes": ["The gradients are for atoms at rest. Vzz is the tensor's principal value of largest size. A coupling is the size of eQVzz/h, for the isotope's tabulated quadrupole moment Q (Stone, IAEA, INDC(NDS)-0833, 2021). A site's number counts its element's sites in the structure's order.", "Spin–orbit coupling is left out, which can move the gradients at and beside Ir. In our tests it moved some heavy elements' by next to nothing, and Bi's in Bi₂Se₃ by over half.", "In our tests on five metals of lanthanides with 4f in the core, each relaxed in both codes, our DFT code's and VASP's gradients at atoms other than the lanthanide and Pt differed by up to a quarter, and small ones and their asymmetries by more.", "Any hyperfine field from the 4f moments of Ho is left out.", "The remaining notes are on the crystal's structure and ground state.", "Ho is calculated as trivalent, with its 4f electrons held in the core, so their moment and levels are left out. Its PAW file is pslibrary's, regenerated with an added f projector that was set by agreement with VASP.", "The ground state's values with spin–orbit coupling are our DFT code's without it, plus the changes that VASP finds in r²SCAN, since our DFT code can't add it with our PAW files that hold 4f electrons in the core."], "caution": "Some of these results are doubtful; see the notes after them.", "values": {"sites": {"Ho1": {"Vzz_1e21_V_per_m2": null}, "Ho2": {"Vzz_1e21_V_per_m2": null}, "Ir": {"Vzz_1e21_V_per_m2": 19.8, "asymmetry": 0.19, "Vzz_axis": "at 15° to its shortest bond (to Ho)", "isotope": "191Ir", "quadrupole_coupling_size_MHz": 390, "highest_NQR_line_MHz": 196}}}, "structure": {"cell": {"a": 7.161, "b": 9.101, "c": 6.386}, "sites": [["Ho", "4c", 0.0364, 0.25, 0.1264], ["Ho", "8d", 0.1753, 0.0625, 0.6771], ["Ir", "4c", 0.3868, 0.25, 0.9616]], "relaxed_in": "r²SCAN", "starting_structure": "a calculated one from the Materials Project"}, "ground_state": {"method": "r²SCAN", "program": "our DFT code", "energy_above_hull_meV_per_atom": null, "magnetic_order_without_4f_moments": null}, "notes_on_the_results": {"notes": ["In 10²¹ V/m², Vzz comes out as −16.8 (asymmetry 0.62) at Ho1 and −13.8 (asymmetry 0.83) at Ho2. That isn't given as a value, since the 4f electrons are frozen as a round shell, which leaves out their own gradient.", "By Löwdin's projections in our DFT code, Ir's d orbitals hold 8.12 electrons, and dxy + dx²−y² − (dxz + dyz)/2 − dz² is 0.00, with z along the axis of Vzz. These counts move charge from anions to cations, so they compare only between sites with like neighbours, and to about 0.03 electron. A positive imbalance makes Vzz more positive, but uneven p orbitals, which aren't counted, often outweigh it.", "The gradient at Ir is less sure than the known error says.", "Where the asymmetry is near 1, Vzz's sign and axis say little.", "The remaining notes are on the crystal's structure and ground state.", "We don't give the energy above the hull, which is in doubt."]}, "run_times": {"this_property": ["Our DFT code, r²SCAN single point with electric field gradients (16 atoms, 420 k-points): 3.3 min on 4 vCPUs (Intel Xeon).", "Our DFT code, r²SCAN single point with electric field gradients on a coarser k-mesh as a check (16 atoms, 240 k-points): 2.4 min on 4 vCPUs (Intel Xeon).", "Our DFT code, r²SCAN single point (16 atoms, 240 k-points): 29 s on 16 vCPUs (AMD EPYC).", "Together these used 30 vCPU-minutes."]}}